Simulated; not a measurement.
{"formula": "BaPb2Br6", "space_group": "P-31m", "property": "refractive index and optical absorption", "method": {"name": "r²SCAN+rVV10 by independent particles, moved to HSE06's gap, without excitons, local fields, phonons or spin–orbit coupling", "program": "dft", "known_error": "In our tests on 54 crystals with direct gaps over 1.2 eV, it missed the refractive index measured below the gap by 3% on average, while Abbe numbers were about a quarter too high, and absorption near the edge was often only half the measured."}, "notes": ["If p, d or f levels of Pb form a band edge, spin–orbit coupling mixes them, which can brighten a weak or forbidden transition, though not one that parity forbids, and can shrink the spread between polarisations.", "The onsets share the error of HSE06's gap. In our tests on 56 compounds of Tl, Pb or Bi, HSE06 without spin–orbit coupling missed the measured gap by 0.5 eV on average, and was usually too wide.", "If this is a halide perovskite, its gap with the coupling is far too narrow: in our tests by 0.5 eV with germanium, and in static cubic cells by 1.1 to 2.1 with tin and 1.5 with lead.", "The remaining notes are on the crystal's structure and ground state.", "Without spin–orbit coupling, the gap in r²SCAN+rVV10 of a halide of Tl or Pb is typically about 10% too narrow.", "With spin–orbit coupling a gap in r²SCAN+rVV10 is usually too narrow, so it needn't be nearer the real one than the gap without."], "caution": "Some of these results are doubtful; see the notes after them.", "structure": {"cell": {"a": 7.66, "c": 6.871}, "sites": [["Ba", "1a", 0, 0, 0], ["Pb", "2d", "1/3", "2/3", 0.5], ["Br", "6k", 0.3551, 0, 0.2483]], "relaxed_in": "r²SCAN+rVV10", "starting_structure": "a calculated one, made by putting other elements into a structure from the Materials Project or the Crystallography Open Database and relaxing it with the learned potential PET-OMat"}, "values": {"refractive_index_at_long_wavelengths": 1.99, "electronic_permittivity": 3.96, "refractive_index_at_589_nm": 2.07, "refractive_index_at_589_nm_by_polarisation": {"across c": 2.08, "along c": 2.05}, "birefringence_at_long_wavelengths": 0.022, "birefringence_at_589_nm": 0.025, "abbe_number": 18, "onset_of_direct_absorption_at_1_per_μm_eV": 4.42, "onset_above_band_gap_eV": 0.35, "onset_of_direct_absorption_at_10_per_μm_eV": 4.68, "direct_absorption_at_589_nm_per_μm": 0, "efficiency_of_an_ideal_solar_cell_0.5_μm_thick_by_direct_absorption_percent": 0.0}, "ground_state": {"method": "r²SCAN+rVV10", "program": "dft", "energy_above_hull_meV_per_atom": 76, "magnetic_order": "none"}, "notes_on_the_results": {"notes": ["Every transition is moved up by 0.45 eV, which makes the least direct gap 4.07 eV, as in HSE06. That is also its band gap.", "The transition across r²SCAN+rVV10's least direct gap, at A, is forbidden or nearly so: its Kane energy 2|p|²/m is under 0.01 eV. The first transition at that point whose mean Kane energy is 1 eV or more lies 0.19 eV higher.", "Direct absorption that is under 1 per μm, but can still matter in a thick piece, begins at the least direct gap of 4.07 eV.", "Some polarisation reaches 1 per μm at 4.29 eV, and at 4.59 eV all of them do, a spread of 0.30 eV. By axis, it is first reached at 4.59 eV across c and 4.29 eV along c.", "Up to 11 eV, the mean ε₂, smoothed by 0.1 eV, has peaks of 11 at 5.7 eV and 3.0 at 10.1 eV.", "Spin–orbit coupling, which is left out, narrows the least direct gap by 0.70 eV, and may move the onsets by as much."]}, "run_times": {"this_property": ["HSE06 single point with band energies (9 atoms, 3×3×3 k-mesh, bands at 4 k-points): 28 s on 16 vCPUs (Intel Xeon).", "r²SCAN+rVV10 single point with independent-particle optics (9 atoms, 4×4×4 k-mesh, 104 bands, k·p interpolation between the k-points): 29 s on 4 vCPUs (AMD EPYC).", "r²SCAN+rVV10 single point with independent-particle optics (9 atoms, 4×4×4 k-mesh, 1 k-point for the optics, 33 empty bands): 16 s on 4 vCPUs (AMD EPYC).", "Together these used 10 vCPU-minutes."]}}